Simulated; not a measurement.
{"formula": "Rb2CeSb2O6", "space_group": "C2/m", "property": "effective masses", "method": {"name": "r²SCAN+rVV10 without spin–orbit coupling or phonons, as the bare bands' conductivity masses, averaged over each edge's carriers at 300 K", "program": "The DFT code and BoltzTraP2 26.3.1"}, "notes": ["A carrier's mass is the harmonic mean over directions.", "The distance to the next band is the least at one k-point, among the states within 0.1 eV of the edge.", "A density-of-states mass gives the effective density of states at 300 K, and can lie under the conductivity mass where a band isn't parabolic.", "Spin–orbit coupling on its heavy atoms can change the masses markedly.", "Values are capped at 50 mₑ. A heavier mass is only rough, and the interpolation's noise can make it far too light.", "Coordinates of k are in the reciprocal axes of the conventional cell.", "The remaining notes are on the crystal's structure and ground state.", "The gap in r²SCAN+rVV10 is typically 20 to 30% too narrow, by our tests."], "caution": "Some of these results are doubtful; see the notes after them.", "structure": {"cell": {"a": 10.606, "b": 6.119, "c": 7.372, "beta": 93.78}, "sites": [["Rb", "4i", 0.3252, 0, 0.8282], ["Ce", "2a", 0, 0, 0], ["Sb", "4i", 0.3472, 0, 0.3044], ["O", "4i", 0.1841, 0, 0.1682], ["O", "8j", 0.0798, 0.2643, 0.8298]], "relaxed_in": "r²SCAN+rVV10", "starting_structure": "a calculated one from the Alexandria database"}, "values": {"electron_mass_mₑ": "over 50", "electron_masses_by_direction_mₑ": {"along c": "over 50", "normal to the bc plane": "over 50", "along b": "over 50"}, "electron_density_of_states_mass_mₑ": 45, "effective_density_of_conduction_states_at_300_K_per_cm3": 7.6e+21, "conduction_bottom_at": "zone-boundary point k = (0, 0, 0.5)", "distance_to_the_next_conduction_band_eV": 0.17, "hole_mass_mₑ": 2.3, "hole_masses_by_direction_mₑ": {"at 7° from the normal to the ab plane": 1.3, "along b": 2.7, "at 7° from a": 5.6}, "hole_density_of_states_mass_mₑ": 4.7, "effective_density_of_valence_states_at_300_K_per_cm3": 2.5e+20, "valence_top_at": "zone-boundary point k = (0.5, 0.5, −0.5)", "distance_to_the_next_valence_band_eV": 0.2}, "ground_state": {"method": "r²SCAN+rVV10", "program": "dft", "energy_above_hull_meV_per_atom": 69, "magnetic_order": "none"}, "notes_on_the_results": {"notes": ["The conduction band comes within 0.02 eV of its bottom at the zone-boundary point k = (0.5, 0.5, −0.5) too.", "Electrons, whose edge lies at the zone-boundary point k = (0, 0, 0.5): 6200 mₑ along c, 13000 normal to the bc plane and 14000 along b, with a harmonic mean of 9700. Their band comes within 0.02 eV of that edge at the zone-boundary point k = (0.5, 0.5, −0.5), where the gap counts as direct. Their density-of-states mass, with all bands and valleys, is 45.0 mₑ. At the edge's own wavevector, the next band lies 0.24 eV higher. Among the states within 0.1 eV of the edge, that vertical distance falls to about 0.17 eV.", "The conduction band may be cerium's 4f, which r²SCAN misplaces."], "on_the_method": {"known_error": "We have no test on bands as narrow as its electrons', whose masses depend strongly on the functional, and whose real carriers often hop as small polarons."}}, "run_times": {"this_property": ["r²SCAN+rVV10 single point with band energies, 5 runs (11 atoms, 36 k-points): from 9 s (bands at 297 k-points) to 21 s (bands at 320 k-points) on 16 vCPUs, summing to 71 s.", "BoltzTraP2, band interpolation and Boltzmann transport (11 atoms, 9 bands, 589 irreducible k-points): 8 s on 4 vCPUs (Intel Xeon).", "Together these used 19 vCPU-minutes."]}}